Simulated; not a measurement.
{"formula": "Ba5Ga5Ge", "space_group": "P-6m2", "property": "electric field gradients and quadrupole couplings", "method": {"name": "r²SCAN", "program": "dft", "known_error": "In our tests on 74 crystals, 83 quadrupole couplings of various elements lay typically 10% from the measured ones, and within 25% four times in five, though small ones can be far off."}, "notes": ["The gradients are for atoms at rest. Vzz is the tensor's principal value of largest size. A coupling is the size of eQVzz/h, for the isotope's tabulated quadrupole moment Q (Stone, IAEA, INDC(NDS)-0833, 2021). A site's number counts its element's sites in the structure's order."], "caution": "Some of these results are doubtful; see the notes after them.", "values": {"sites": {"Ba1": {"Vzz_1e21_V_per_m2": -2.47, "asymmetry": 0.0, "isotope": "137Ba", "quadrupole_coupling_size_MHz": 14.1, "highest_NQR_line_MHz": 7.05}, "Ba2": {"Vzz_1e21_V_per_m2": 0.08, "asymmetry": 0.0, "isotope": "137Ba", "quadrupole_coupling_size_MHz": 0.462, "highest_NQR_line_MHz": 0.231}, "Ba3": {"Vzz_1e21_V_per_m2": -6.59, "asymmetry": 0.0, "isotope": "137Ba", "quadrupole_coupling_size_MHz": 37.6, "highest_NQR_line_MHz": 18.8}, "Ga1": {"Vzz_1e21_V_per_m2": 1.18, "asymmetry": 0.0, "Vzz_axis": "along c", "isotope": "69Ga", "quadrupole_coupling_size_MHz": 4.89, "highest_NQR_line_MHz": 2.44}, "Ga2": {"Vzz_1e21_V_per_m2": -3.09, "asymmetry": 0.21, "Vzz_axis": "along c", "isotope": "69Ga", "quadrupole_coupling_size_MHz": 12.8, "highest_NQR_line_MHz": 6.44}, "Ge": {"Vzz_1e21_V_per_m2": -0.63, "asymmetry": 0.0, "isotope": "73Ge", "quadrupole_coupling_size_MHz": 2.98, "highest_NQR_line_MHz": 0.497}}}, "structure": {"cell": {"a": 5.998, "c": 10.683}, "sites": [["Ba", "1a", 0, 0, 0], ["Ba", "2h", "1/3", "2/3", 0.3253], ["Ba", "2i", "2/3", "1/3", 0.2029], ["Ga", "2g", 0, 0, 0.3326], ["Ga", "3k", 0.8138, 0.1862, 0.5], ["Ge", "1c", "1/3", "2/3", 0]], "relaxed_in": "r²SCAN", "starting_structure": "a calculated one from the Alexandria database"}, "ground_state": {"method": "r²SCAN", "program": "dft", "energy_above_hull_meV_per_atom": 25, "magnetic_order": "none"}, "notes_on_the_results": {"notes": ["At Ga1, a coarser mesh of k-points changes the gradient by 10%.", "By Löwdin's projections, Ga1's p orbital along the axis of Vzz holds 0.73 electrons, and the two across it 0.73 each on average; Ga2's p orbital along the axis of Vzz holds 0.76 electrons, and the two across it 0.68 each on average. These counts move charge from anions to cations, so they compare only between sites with like neighbours, and to about 0.03 electron. In our tests an imbalance of under 0.2 electron followed the gradient poorly.", "At Ba1, Ba2, Ba3 and Ge, a coarser mesh of k-points may change the gradient by up to a quarter, or by 0.04 × 10²¹ V/m² where it is small."]}, "run_times": {"this_property": ["r²SCAN single point with electric field gradients (11 atoms, 726 k-points): 18 s on 16 vCPUs (AMD EPYC).", "r²SCAN single point with electric field gradients (11 atoms, 405 k-points): 37 s on 4 vCPUs (AMD EPYC).", "r²SCAN single point (11 atoms, 405 k-points): 47 s on 4 vCPUs (AMD EPYC).", "Together these used 10 vCPU-minutes."]}}